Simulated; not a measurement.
{"series": "Responses to fields and strains: HfO2 with n Ce on cation sites, in a cell of 32 formula units, as a (001) film at -2% strain", "what_changes": "the number n", "about": "These values are gathered from the members' own records, and the series may have further members that aren't given here. A pair of members is compared in the methods that have both. The methods disagree on it if two put it in opposite orders, each by more than any stated margin, and it's otherwise too close to tell if one is within that margin. Signs are counted likewise. A percentage is null where the mean size is within the margin. Agreement between methods doesn't show that they're right.", "quantities": [{"quantity": "the polar phase's static permittivity normal to the film", "methods_and_checks": ["DFT, for one domain at 0 K, from structures that the learned potential PET-MAD proposed. Each functional has its own relaxations. Against measurements, the static permittivity of stress-free cells in r²SCAN+rVV10 had errors of −31 to +145% (8 values) in HfO2 and its alloys and −11 to +27% (6 values) in ZrO2 and its alloys."], "members": [{"member": "n = 0 (Hf32O64)", "r²SCAN+rVV10": 20.4, "r²SCAN": 20.9, "PBEsol": 21.3, "LDA": 20.2}, {"member": "n = 2 (Hf30Ce2O64)", "r²SCAN+rVV10": 22.1, "r²SCAN": 22.6, "PBEsol": 23.1, "LDA": 22.0}, {"member": "n = 4 (Hf28Ce4O64)", "r²SCAN+rVV10": 24.0, "r²SCAN": 24.5, "PBEsol": 25.2, "LDA": 24.1}], "agreement": {"margin": 0.2, "all methods": {"on_each_member's_sign": {"agree": 3, "disagree": 0}, "on_each_pair's_order": {"agree": 3, "disagree": 0}}, "r²SCAN against r²SCAN+rVV10": {"on_each_member's_sign": {"agree": 3, "disagree": 0}, "on_each_pair's_order": {"agree": 3, "disagree": 0}, "mean_difference": 0.5, "mean_absolute_difference_as_percent_of_the_mean_size": 2.3, "mean_absolute_difference_in_changes_between_members_as_percent_of_their_mean_size": 0.0}, "PBEsol against r²SCAN+rVV10": {"on_each_member's_sign": {"agree": 3, "disagree": 0}, "on_each_pair's_order": {"agree": 3, "disagree": 0}, "mean_difference": 1.03, "mean_absolute_difference_as_percent_of_the_mean_size": 4.7, "mean_absolute_difference_in_changes_between_members_as_percent_of_their_mean_size": 8.3}, "LDA against r²SCAN+rVV10": {"on_each_member's_sign": {"agree": 3, "disagree": 0}, "on_each_pair's_order": {"agree": 3, "disagree": 0}, "mean_difference": -0.0667, "mean_absolute_difference_as_percent_of_the_mean_size": 0.6, "mean_absolute_difference_in_changes_between_members_as_percent_of_their_mean_size": 8.3}}}, {"quantity": "the polar phase's e33, in C/m²", "methods_and_checks": ["DFT, for one domain at 0 K, from structures that the learned potential PET-MAD proposed. Each functional has its own relaxations. Signs are for an axis along the polarisation, as counted from the fluorite structure. This quantity wasn't checked against measurements in HfO2 or ZrO2."], "members": [{"member": "n = 0 (Hf32O64)", "r²SCAN+rVV10": -0.82, "r²SCAN": -0.65, "PBEsol": -0.75, "LDA": -0.92}, {"member": "n = 2 (Hf30Ce2O64)", "r²SCAN+rVV10": -0.91, "r²SCAN": -0.74, "PBEsol": -0.84, "LDA": -1.03}, {"member": "n = 4 (Hf28Ce4O64)", "r²SCAN+rVV10": -0.93, "r²SCAN": -0.74, "PBEsol": -0.82, "LDA": -0.98}], "agreement": {"margin": 0.015, "all methods": {"on_each_member's_sign": {"agree": 3, "disagree": 0}, "on_each_pair's_order": {"agree": 2, "disagree": 1}}, "r²SCAN against r²SCAN+rVV10": {"on_each_member's_sign": {"agree": 3, "disagree": 0}, "on_each_pair's_order": {"agree": 2, "disagree": 0, "too_close_to_tell": 1}, "mean_difference": 0.177, "mean_absolute_difference_as_percent_of_the_mean_size": 19.9, "mean_absolute_difference_in_changes_between_members_as_percent_of_their_mean_size": 18.2}, "PBEsol against r²SCAN+rVV10": {"on_each_member's_sign": {"agree": 3, "disagree": 0}, "on_each_pair's_order": {"agree": 2, "disagree": 1}, "mean_difference": 0.0833, "mean_absolute_difference_as_percent_of_the_mean_size": 9.4, "mean_absolute_difference_in_changes_between_members_as_percent_of_their_mean_size": 36.4}, "LDA against r²SCAN+rVV10": {"on_each_member's_sign": {"agree": 3, "disagree": 0}, "on_each_pair's_order": {"agree": 2, "disagree": 1}, "mean_difference": -0.09, "mean_absolute_difference_as_percent_of_the_mean_size": 10.2, "mean_absolute_difference_in_changes_between_members_as_percent_of_their_mean_size": 63.6}}}, {"quantity": "the polar phase's d33 with its plane clamped, in pm/V", "methods_and_checks": ["DFT, for one domain at 0 K, from structures that the learned potential PET-MAD proposed. Each functional has its own relaxations. Signs are for an axis along the polarisation, as counted from the fluorite structure. This quantity wasn't checked against measurements in HfO2 or ZrO2."], "members": [{"member": "n = 0 (Hf32O64)", "r²SCAN+rVV10": -1.87, "r²SCAN": -1.47, "PBEsol": -1.77, "LDA": -2.09}, {"member": "n = 2 (Hf30Ce2O64)", "r²SCAN+rVV10": -2.15, "r²SCAN": -1.72, "PBEsol": -2.05, "LDA": -2.4}, {"member": "n = 4 (Hf28Ce4O64)", "r²SCAN+rVV10": -2.19, "r²SCAN": -1.75, "PBEsol": -2.01, "LDA": -2.26}], "agreement": {"margin": 0.05, "all methods": {"on_each_member's_sign": {"agree": 3, "disagree": 0}, "on_each_pair's_order": {"agree": 2, "disagree": 0, "too_close_to_tell": 1}}, "r²SCAN against r²SCAN+rVV10": {"on_each_member's_sign": {"agree": 3, "disagree": 0}, "on_each_pair's_order": {"agree": 2, "disagree": 0, "too_close_to_tell": 1}, "mean_difference": 0.423, "mean_absolute_difference_as_percent_of_the_mean_size": 20.5, "mean_absolute_difference_in_changes_between_members_as_percent_of_their_mean_size": 12.5}, "PBEsol against r²SCAN+rVV10": {"on_each_member's_sign": {"agree": 3, "disagree": 0}, "on_each_pair's_order": {"agree": 2, "disagree": 0, "too_close_to_tell": 1}, "mean_difference": 0.127, "mean_absolute_difference_as_percent_of_the_mean_size": 6.1, "mean_absolute_difference_in_changes_between_members_as_percent_of_their_mean_size": 25.0}, "LDA against r²SCAN+rVV10": {"on_each_member's_sign": {"agree": 3, "disagree": 0}, "on_each_pair's_order": {"agree": 2, "disagree": 0, "too_close_to_tell": 1}, "mean_difference": -0.18, "mean_absolute_difference_as_percent_of_the_mean_size": 8.7, "mean_absolute_difference_in_changes_between_members_as_percent_of_their_mean_size": 56.3}}}, {"quantity": "the tetragonal phase's static permittivity normal to the film, with its fourfold axis along the film's normal", "methods_and_checks": ["DFT, for one domain at 0 K, from structures that the learned potential PET-MAD proposed. Each functional has its own relaxations. Against measurements, the static permittivity of stress-free cells in r²SCAN+rVV10 had errors of −31 to +145% (8 values) in HfO2 and its alloys and −11 to +27% (6 values) in ZrO2 and its alloys."], "members": [{"member": "n = 0 (Hf32O64)", "r²SCAN+rVV10": 16.5, "r²SCAN": 16.4, "PBEsol": 17.6, "LDA": 17.8}, {"member": "n = 2 (Hf30Ce2O64)", "r²SCAN+rVV10": 18.1, "r²SCAN": 18.1, "PBEsol": 19.5, "LDA": 20.0}, {"member": "n = 4 (Hf28Ce4O64)", "note": "In every method the tetragonal cell has distorted with the cell's own period, and only 21 to 46% of the Hf and Zr that could have eight bonds keep them. That can halve its permittivity. In r²SCAN+rVV10 the tetragonal cell would deform if it were wholly free, so its permittivity is only that of a held cell. The other methods weren't tested for that.", "r²SCAN+rVV10": 20.1, "r²SCAN": 20.4, "PBEsol": 21.3, "LDA": 22.3}], "agreement": {"margin": 0.2, "all methods": {"on_each_member's_sign": {"agree": 3, "disagree": 0}, "on_each_pair's_order": {"agree": 3, "disagree": 0}}, "r²SCAN against r²SCAN+rVV10": {"on_each_member's_sign": {"agree": 3, "disagree": 0}, "on_each_pair's_order": {"agree": 3, "disagree": 0}, "mean_difference": 0.0667, "mean_absolute_difference_as_percent_of_the_mean_size": 0.7, "mean_absolute_difference_in_changes_between_members_as_percent_of_their_mean_size": 11.1}, "PBEsol against r²SCAN+rVV10": {"on_each_member's_sign": {"agree": 3, "disagree": 0}, "on_each_pair's_order": {"agree": 3, "disagree": 0}, "mean_difference": 1.23, "mean_absolute_difference_as_percent_of_the_mean_size": 6.8, "mean_absolute_difference_in_changes_between_members_as_percent_of_their_mean_size": 8.3}, "LDA against r²SCAN+rVV10": {"on_each_member's_sign": {"agree": 3, "disagree": 0}, "on_each_pair's_order": {"agree": 3, "disagree": 0}, "mean_difference": 1.8, "mean_absolute_difference_as_percent_of_the_mean_size": 9.9, "mean_absolute_difference_in_changes_between_members_as_percent_of_their_mean_size": 25.0}}}, {"quantity": "the monoclinic phase's static permittivity normal to the film, with its long axis (when stress-free) along the film's normal and its twofold axis in the film's plane", "methods_and_checks": ["DFT, for one domain at 0 K, from structures that the learned potential PET-MAD proposed. Each functional has its own relaxations. Against measurements, the static permittivity of stress-free cells in r²SCAN+rVV10 had errors of −31 to +145% (8 values) in HfO2 and its alloys and −11 to +27% (6 values) in ZrO2 and its alloys."], "members": [{"member": "n = 0 (Hf32O64)", "r²SCAN+rVV10": 14.3, "r²SCAN": 14.5, "PBEsol": 14.9, "LDA": 14.2}, {"member": "n = 2 (Hf30Ce2O64)", "r²SCAN+rVV10": 15.3, "r²SCAN": 15.5, "PBEsol": 15.9, "LDA": 15.2}, {"member": "n = 4 (Hf28Ce4O64)", "note": "In every method the monoclinic cell lies 35 to 38% of the way from the pure phase to the tetragonal phase, so its permittivity can be far from an undistorted one's.", "r²SCAN+rVV10": 17.7, "r²SCAN": 18.1, "PBEsol": 18.6, "LDA": 18.0}], "agreement": {"margin": 0.2, "all methods": {"on_each_member's_sign": {"agree": 3, "disagree": 0}, "on_each_pair's_order": {"agree": 3, "disagree": 0}}, "r²SCAN against r²SCAN+rVV10": {"on_each_member's_sign": {"agree": 3, "disagree": 0}, "on_each_pair's_order": {"agree": 3, "disagree": 0}, "mean_difference": 0.267, "mean_absolute_difference_as_percent_of_the_mean_size": 1.7, "mean_absolute_difference_in_changes_between_members_as_percent_of_their_mean_size": 5.9}, "PBEsol against r²SCAN+rVV10": {"on_each_member's_sign": {"agree": 3, "disagree": 0}, "on_each_pair's_order": {"agree": 3, "disagree": 0}, "mean_difference": 0.7, "mean_absolute_difference_as_percent_of_the_mean_size": 4.4, "mean_absolute_difference_in_changes_between_members_as_percent_of_their_mean_size": 8.8}, "LDA against r²SCAN+rVV10": {"on_each_member's_sign": {"agree": 3, "disagree": 0}, "on_each_pair's_order": {"agree": 3, "disagree": 0}, "mean_difference": 0.0333, "mean_absolute_difference_as_percent_of_the_mean_size": 1.1, "mean_absolute_difference_in_changes_between_members_as_percent_of_their_mean_size": 11.8}}}]}